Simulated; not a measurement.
{"formula": "MoCrIr6", "space_group": "P4/mmm", "property": "optical response and colour of a metal", "method": {"name": "r²SCAN", "program": "dft", "known_error": "In our tests on 21 metals, its reflectance near 633 nm missed the measured one by 4 percentage points in the median, but by 19 to 28 in copper, TiN and AuAl₂, and in an earlier test by 38 in VN."}, "notes": ["The spectrum is that of independent particles, without local fields or spin–orbit coupling. The free electrons' damping isn't calculated, but taken as 0.1 eV. The transitions between bands are smeared by 0.1 eV, and their lifetimes, which would smooth peaks and dips, are left out.", "A reflectance is a flat surface's at normal incidence, and the colour is that of its mirror reflection in daylight. They and ε are means over polarisations. The film is free-standing and has that mean ε, and the sunlight is AM1.5G. The sphere is far smaller than the wavelength, and a value for a range is a mean over photon energy. The dip is the lowest clear local minimum from 390 to 750 nm, and its place is only rough.", "These are the figures of the magnetic order that is given, and can change much with that order. The plasma energy and colour can be far off if the moments are false.", "The lowest plasmon is taken as the first energy at which ε₁ rises through zero with an ε₂ under 2, or under 5 if that zero is sharp.", "The remaining notes are on the crystal's structure and ground state.", "r²SCAN puts the magnetic metals Cr, Fe and Co too low in energy beside many of their compounds, so one that has been made can seem unstable, most of all where that element is among its competing phases.", "r²SCAN can give a metal moments that are too large, or that the real one lacks, and can choose the wrong order."], "structure": {"cell": {"a": 5.429, "c": 3.841}, "sites": [["Mo", "1a", 0, 0, 0], ["Cr", "1c", 0.5, 0.5, 0], ["Ir", "2f", 0, 0.5, 0], ["Ir", "4k", 0.2498, 0.2498, 0.5]], "relaxed_in": "r²SCAN", "starting_structure": "a calculated one from the Alexandria database"}, "values": {"unscreened_plasma_energy_of_free_electrons_eV": 6.13, "least_unscreened_plasma_energy_over_polarisations_eV": 6.06, "polarisation_of_plasmon_and_onset": "none, as they are those of the mean ε", "lowest_plasmon_eV": null, "interband_onset_eV": null, "reflectance_percent": {"450 nm": 67, "550 nm": 66, "633 nm": 65, "650 nm": 65}, "permittivity_at_633_nm": {"ε1": 1.7, "ε2": 44}, "dip_in_reflectance": {"wavelength_nm": 740, "reflectance_percent": 64}, "interband_ε2": {"0.5 eV": 88, "0.75 eV": 58, "1 eV": 50, "1.25 eV": 45, "1.5 eV": 42, "2 eV": 44, "3 eV": 31, "5 eV": 8.8}, "colour_CIELAB": {"L*": 85, "a*": 0, "b*": -1, "C*": 1}, "sunlight_absorbed_by_an_opaque_piece_percent": 32, "daylight_through_a_10_nm_film_percent": 8, "width_of_hyperbolic_range_eV": 0.0, "absorption_of_a_small_sphere_in_water_um2_per_um3": {"400 to 700 nm": 6.8, "700 to 1350 nm": 3.1}, "mean_interband_ε2_from_800_to_2500_nm": 53}, "ground_state": {"method": "r²SCAN", "program": "dft", "energy_above_hull_meV_per_atom": 9, "magnetic_order": "ferromagnetic"}, "notes_on_the_results": {"notes": ["The free electrons' plasma energy is 6.13 eV (6.2 across c and 6.1 along c). The mean ε₁ first rises through zero at 1.39 eV, but with an ε₂ of 43 that is too damped to count as a plasmon. The mean ε has no plasmon up to 24 eV.", "The mean ε₂ of the transitions between bands is already over 1 at 0.3 eV, the lowest energy that is looked at, so no onset is given.", "The absorption of a small sphere of it in water has no strong, clear peak between 0.5 and 5 eV, but rises to 40 μm² per μm³ by 5 eV. The sphere's plasmon needs ε₁ near −3.5 and a small ε₂.", "From 1.35 eV to 1.43 eV, ε₁ is negative for one polarisation and positive for another, and that is the widest of several such stretches. But to count as hyperbolic it has to be larger in size than ε₂ in both, and no such range is 0.05 eV wide. Within that stretch it comes nearest at 1.38 eV, where ε is −1.1 + 44i across c and 1.6 + 42i along c."]}, "run_times": {"this_property": ["r²SCAN single point with independent-particle optics (8 atoms, 784 k-points, 392-point k-mesh for the optics, 147 bands, k·p interpolation between the k-points, spin-polarised): 6.3 min on 4 vCPUs (Intel Xeon)."]}}